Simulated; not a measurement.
{"material": "amorphous Hf₀.₈Zr₀.₂O₂ on Si", "family": "amorphous oxides melted in DFT on cubic channels", "design": {"channel": "Si", "host": "Hf", "guest": "Zr", "share": 0.2, "nitrogen": 0}, "what": "one periodic stack of amorphous Hf₀.₈Zr₀.₂O₂ and Si(001), with two interfaces", "formula": "Hf28Zr7O86Si88", "method": "A stack is periodic, with two abrupt interfaces on Si(001), and has no native oxide, interlayer, hydrogen or fixed charge. The insulator has just enough extra anions to take the electrons of the faces' cut bonds. The insulator was first melted and quenched between the faces by the learned potential PET-MAD. It was melted again by Langevin dynamics in r²SCAN (420 eV, Γ point, steps of 3 fs, every mass set to 25 u), for 3.6 ps at 4500 K, and cooled over 8.1 ps. The channel was held as the potential had left it, and its outer three planes were freed below 1100 K. Then r²SCAN relaxed it for up to about eight steps at one k-point, with the channel's inner planes held, and lined up the two sides by the potentials at their atoms. The insulator's edges are medians over 6 cells of the glass alone, which PET-MAD quenched and r²SCAN relaxed. They are from PBE0 with 1/ε∞ of exact exchange, in one snapshot of PET-MAD's zero-point and 300 K vibrations. The channel's edges are HSE06's at r²SCAN's lattice, with the valence edge raised as spin–orbit coupling raises r²SCAN's. The code is our DFT code, but for the channel's lattice and spin–orbit shift and the glass's ε∞, which are VASP's.", "check_against_measurements": {"summary": "This method failed its check, on eight pairs whose measured values were already known, all by internal photoemission in one group. The insulator's conduction edge over the channel's valence edge was 0.46 eV off about its mean miss (root mean square), where 0.35 was asked. The same stacks gave about 0.6 without the DFT melt, and one value for every pair would give 0.22. The edge lay 0.4 eV too low on silicon, on average, with ZrO₂'s 0.9 eV too low, and 0.4 eV too high on Ge and GaAs. Barriers for holes weren't scored. The channel's gap, which the barrier for electrons subtracts, is unchecked, as are the density, the permittivity and the bonds.", "properties": {}}, "caveats": ["The channel's faces keep much of the shape that the potential gave them. In trials, about three quarters of silicon's bonds to the insulator outlasted the DFT melt, and a third of Ge's and GaAs's. A silica-rich glass may melt only in part, as half or more of a silica layer's bonds outlasted it too.", "A stack has a gap if r²SCAN gives it over 0.3 eV at its one k-point. The others are averaged in, and the mean is unsound if they are the majority.", "By our own rule, a cell is partly crystallised if its cations' strongest Bragg peak is over half a perfect crystal's. Glassy ones have 0.15 to 0.4 of it, and some lie between.", "The hybrid's gaps of these glasses can miss those of real films by about 2 eV either way. Silica's is 9.9 eV against a measured 8.9 (Afanas'ev and Stesmans, 2000)."], "against_photoemission": "This very pair wasn't compared. In the check's HfO₂ on Si, the insulator's conduction edge over the channel's valence edge is 0.22 eV below the median of 3 series of measurements (whose values span 0.1 eV), and the barrier for holes is 0.84 eV above the median of 6 series of measurements (whose values span 0.6 eV). In the check's Hf₀.₉Si₀.₁O₂ on Si, without the DFT melt, the insulator's conduction edge over the channel's valence edge is 0.25 eV below one group's measured value, and the barrier for holes is 0.63 eV above one group's measured value. This design may miss by another amount.", "this_stack": {"electron_barrier_ev": 1.298, "hole_barrier_ev": 3.651, "r2scan_gap_at_one_k_point_ev": 1.185}, "mean_of_all_stacks": {"electron_barrier_ev": 1.393, "hole_barrier_ev": 3.556, "percent_with_a_gap": 100.0}, "partly_crystallised": false, "strongest_bragg_peak_of_the_cations": 0.234, "mean_atom_of_the_channel_faces": {"bonds_to_insulator_anions": 2.0, "bonds_to_insulator_cations": 0.0, "bonds_along_the_face": 0.0, "share_with_under_four_bonds": 0.0}, "largest_force_left_ev_angstrom": 0.072, "without_the_dft_melt": {"electron_barrier_ev": 1.416, "hole_barrier_ev": 3.533}, "share_of_face_bonds_that_outlasted_the_dft_melt": 0.78, "share_of_insulator_bonds_that_outlasted_it": 0.16, "oxygen_oxygen_bonds": 0, "structure_from_learned_potential": {"lattice_angstrom": [[10.88, 0.0, 0.0], [0.0, 10.88, 0.0], [0.0, 0.0, 29.362]], "sites_fractional": [["Si", 0.9512, 0.9463, 0.463], ["Si", 0.2608, 0.2447, 0.485], ["Si", 0.0126, 0.5346, 0.4678], ["Si", 0.2297, 0.7303, 0.4612], ["Si", 0.5307, 0.0127, 0.4641], ["Si", 0.7229, 0.229, 0.4633], ["Si", 0.5355, 0.5631, 0.4666], ["Si", 0.7551, 0.7464, 0.4506], ["Si", 0.1239, 0.3656, 0.4302], ["Si", 0.3722, 0.1261, 0.4257], ["Si", 0.1151, 0.8691, 0.4172], ["Si", 0.3776, 0.6297, 0.4158], ["Si", 0.6175, 0.384, 0.4225], ["Si", 0.8662, 0.1147, 0.4192], ["Si", 0.6281, 0.8815, 0.4117], ["Si", 0.8829, 0.618, 0.4107], ["Si", 0.0011, 0.2481, 0.3761], ["Si", 0.2486, 0.0022, 0.3747], ["Si", 0.0014, 0.7497, 0.3674], ["Si", 0.2475, 0.4917, 0.3749], ["Si", 0.4943, 0.2523, 0.3748], ["Si", 0.7517, 0.0032, 0.3672], ["Si", 0.499, 0.7527, 0.3689], ["Si", 0.7462, 0.4931, 0.3707], ["Si", 0.125, 0.125, 0.3242], ["Si", 0.375, 0.375, 0.3242], ["Si", 0.125, 0.625, 0.3242], ["Si", 0.375, 0.875, 0.3242], ["Si", 0.625, 0.125, 0.3242], ["Si", 0.875, 0.375, 0.3242], ["Si", 0.625, 0.625, 0.3242], ["Si", 0.875, 0.875, 0.3242], ["Si", 0.0, 0.0, 0.2779], ["Si", 0.25, 0.25, 0.2779], ["Si", 0.0, 0.5, 0.2779], ["Si", 0.25, 0.75, 0.2779], ["Si", 0.5, 0.0, 0.2779], ["Si", 0.75, 0.25, 0.2779], ["Si", 0.5, 0.5, 0.2779], ["Si", 0.75, 0.75, 0.2779], ["Si", 0.125, 0.375, 0.2316], ["Si", 0.375, 0.125, 0.2316], ["Si", 0.125, 0.875, 0.2316], ["Si", 0.375, 0.625, 0.2316], ["Si", 0.625, 0.375, 0.2316], ["Si", 0.875, 0.125, 0.2316], ["Si", 0.625, 0.875, 0.2316], ["Si", 0.875, 0.625, 0.2316], ["Si", 0.0, 0.25, 0.1853], ["Si", 0.25, 0.0, 0.1853], ["Si", 0.0, 0.75, 0.1853], ["Si", 0.25, 0.5, 0.1853], ["Si", 0.5, 0.25, 0.1853], ["Si", 0.75, 0.0, 0.1853], ["Si", 0.5, 0.75, 0.1853], ["Si", 0.75, 0.5, 0.1853], ["Si", 0.125, 0.125, 0.1389], ["Si", 0.375, 0.375, 0.1389], ["Si", 0.125, 0.625, 0.1389], ["Si", 0.375, 0.875, 0.1389], ["Si", 0.625, 0.125, 0.1389], ["Si", 0.875, 0.375, 0.1389], ["Si", 0.625, 0.625, 0.1389], ["Si", 0.875, 0.875, 0.1389], ["Si", 0.0023, 0.9982, 0.0891], ["Si", 0.2503, 0.252, 0.0942], ["Si", 0.9974, 0.5005, 0.0947], ["Si", 0.2544, 0.7517, 0.0895], ["Si", 0.4989, 0.9998, 0.0917], ["Si", 0.7572, 0.2489, 0.0905], ["Si", 0.5043, 0.4957, 0.0912], ["Si", 0.7479, 0.7567, 0.0932], ["Si", 0.1223, 0.3756, 0.05], ["Si", 0.3806, 0.1377, 0.0478], ["Si", 0.1394, 0.8862, 0.0401], ["Si", 0.3781, 0.6172, 0.0435], ["Si", 0.6422, 0.3819, 0.0437], ["Si", 0.877, 0.1218, 0.0402], ["Si", 0.6245, 0.8769, 0.0438], ["Si", 0.8848, 0.6383, 0.051], ["Si", 0.0321, 0.2328, 0.0001], ["Si", 0.2531, 0.0398, 0.9946], ["Si", 0.0283, 0.7329, 0.0015], ["Si", 0.2226, 0.5126, 0.001], ["Si", 0.523, 0.2435, 0.0014], ["Si", 0.7198, 0.0243, 0.9946], ["Si", 0.5265, 0.7219, 0.9998], ["Si", 0.7551, 0.5356, 0.0012], ["Zr", 0.8222, 0.4147, 0.5564], ["O", 0.4353, 0.1476, 0.66], ["O", 0.9617, 0.7672, 0.9537], ["O", 0.2738, 0.9187, 0.5816], ["Zr", 0.2089, 0.5187, 0.7369], ["O", 0.7135, 0.3284, 0.851], ["O", 0.3682, 0.6271, 0.7503], ["O", 0.6207, 0.544, 0.8798], ["O", 0.4803, 0.7576, 0.9489], ["O", 0.9346, 0.0694, 0.687], ["O", 0.7083, 0.3197, 0.94], ["Hf", 0.1076, 0.0299, 0.5613], ["O", 0.6156, 0.1506, 0.7399], ["O", 0.4612, 0.3553, 0.8399], ["Hf", 0.0018, 0.8165, 0.8037], ["O", 0.9289, 0.9391, 0.8487], ["Hf", 0.8008, 0.0824, 0.741], ["O", 0.0062, 0.0098, 0.5069], ["Hf", 0.1507, 0.7835, 0.6192], ["O", 0.9277, 0.5407, 0.5163], ["O", 0.008, 0.6365, 0.6154], ["O", 0.039, 0.8386, 0.5682], ["O", 0.6341, 0.3853, 0.7759], ["Hf", 0.754, 0.9824, 0.876], ["O", 0.5253, 0.7411, 0.604], ["Hf", 0.5971, 0.2136, 0.808], ["O", 0.7606, 0.5706, 0.587], ["O", 0.7579, 0.9818, 0.944], ["O", 0.0211, 0.3124, 0.6743], ["O", 0.6405, 0.6277, 0.9871], ["Hf", 0.353, 0.4831, 0.5587], ["O", 0.2532, 0.5345, 0.6691], ["Hf", 0.5124, 0.4941, 0.7424], ["O", 0.4949, 0.9674, 0.5985], ["O", 0.108, 0.3896, 0.7732], ["Hf", 0.897, 0.6804, 0.6945], ["O", 0.7755, 0.833, 0.5827], ["O", 0.9522, 0.3619, 0.5956], ["O", 0.0333, 0.536, 0.7053], ["Hf", 0.6587, 0.4995, 0.642], ["O", 0.7406, 0.7689, 0.6749], ["O", 0.5069, 0.926, 0.5074], ["O", 0.2969, 0.7902, 0.5037], ["Hf", 0.3018, 0.0147, 0.781], ["O", 0.0259, 0.3028, 0.8604], ["O", 0.5187, 0.8962, 0.6819], ["Hf", 0.0415, 0.4938, 0.8278], ["O", 0.1693, 0.1401, 0.8045], ["O", 0.0013, 0.303, 0.9507], ["O", 0.149, 0.1477, 0.9783], ["Hf", 0.3164, 0.7434, 0.8008], ["O", 0.4092, 0.6873, 0.8527], ["Hf", 0.2961, 0.3008, 0.8152], ["O", 0.6066, 0.1222, 0.9888], ["O", 0.7788, 0.2959, 0.5085], ["Zr", 0.4103, 0.0391, 0.8882], ["O", 0.7941, 0.2567, 0.7004], ["Zr", 0.5546, 0.7281, 0.8887], ["O", 0.4329, 0.8642, 0.7698], ["Hf", 0.5619, 0.3489, 0.9003], ["O", 0.464, 0.305, 0.9557], ["O", 0.3417, 0.3509, 0.51], ["O", 0.7172, 0.9164, 0.748], ["O", 0.3319, 0.0059, 0.9491], ["Zr", 0.8936, 0.7215, 0.5608], ["O", 0.9026, 0.7343, 0.7579], ["Hf", 0.4186, 0.83, 0.5538], ["O", 0.2108, 0.4325, 0.8578], ["O", 0.7503, 0.7723, 0.8824], ["O", 0.2874, 0.2018, 0.8828], ["O", 0.5576, 0.1622, 0.8787], ["Hf", 0.8805, 0.6643, 0.9075], ["O", 0.9757, 0.1149, 0.5923], ["Hf", 0.4026, 0.6494, 0.6453], ["O", 0.6246, 0.1238, 0.4798], ["O", 0.3508, 0.3929, 0.7562], ["O", 0.2409, 0.4339, 0.9545], ["O", 0.4756, 0.4921, 0.6097], ["O", 0.7323, 0.0827, 0.8138], ["O", 0.9052, 0.2247, 0.7749], ["O", 0.1276, 0.6244, 0.9883], ["Hf", 0.5981, 0.2074, 0.6751], ["O", 0.8586, 0.8227, 0.4851], ["Hf", 0.8854, 0.2048, 0.6385], ["O", 0.5629, 0.3871, 0.688], ["Hf", 0.3596, 0.9841, 0.6488], ["O", 0.659, 0.6527, 0.4774], ["O", 0.1477, 0.983, 0.6391], ["Hf", 0.8548, 0.3194, 0.9031], ["O", 0.2043, 0.1528, 0.5234], ["O", 0.8801, 0.4936, 0.8708], ["O", 0.1273, 0.628, 0.4805], ["O", 0.5644, 0.9191, 0.8767], ["Hf", 0.9195, 0.3782, 0.7288], ["Hf", 0.08, 0.9691, 0.7043], ["O", 0.1695, 0.8646, 0.778], ["O", 0.8848, 0.4876, 0.7854], ["Hf", 0.171, 0.317, 0.9106], ["Zr", 0.5947, 0.7998, 0.7336], ["O", 0.291, 0.6623, 0.5862], ["O", 0.6215, 0.6248, 0.7785], ["O", 0.2007, 0.4187, 0.5876], ["O", 0.7131, 0.0741, 0.6461], ["O", 0.0422, 0.7998, 0.68], ["O", 0.9711, 0.9926, 0.7674], ["O", 0.8376, 0.529, 0.9545], ["O", 0.4691, 0.5697, 0.5158], ["O", 0.0032, 0.681, 0.8546], ["O", 0.3149, 0.9347, 0.8451], ["O", 0.8686, 0.1426, 0.8829], ["Hf", 0.6481, 0.8943, 0.628], ["Hf", 0.9834, 0.128, 0.824], ["O", 0.2578, 0.0252, 0.7144], ["O", 0.7179, 0.3319, 0.6161], ["O", 0.4166, 0.1481, 0.8008], ["O", 0.8044, 0.5111, 0.6879], ["Zr", 0.0844, 0.4615, 0.6338], ["Hf", 0.7206, 0.5006, 0.8202], ["O", 0.1542, 0.6265, 0.7922], ["O", 0.5488, 0.618, 0.689], ["O", 0.3012, 0.7974, 0.6624]]}, "structure_after_r2scan_melt": {"lattice_angstrom": [[10.88, 0.0, 0.0], [0.0, 10.88, 0.0], [0.0, 0.0, 29.362]], "sites_fractional": [["Si", 0.9438, 0.9437, 0.4643], ["Si", 0.2366, 0.2345, 0.4644], ["Si", 0.0413, 0.5087, 0.4739], ["Si", 0.2246, 0.74, 0.4634], ["Si", 0.5278, 0.006, 0.4608], ["Si", 0.7222, 0.2204, 0.4629], ["Si", 0.5403, 0.5463, 0.4739], ["Si", 0.7456, 0.7425, 0.4527], ["Si", 0.1258, 0.3688, 0.4188], ["Si", 0.3735, 0.1199, 0.4203], ["Si", 0.1063, 0.8668, 0.4159], ["Si", 0.3795, 0.6297, 0.4244], ["Si", 0.6234, 0.3808, 0.4245], ["Si", 0.8687, 0.1136, 0.4195], ["Si", 0.6244, 0.873, 0.4102], ["Si", 0.8847, 0.6072, 0.4218], ["Si", 0.9949, 0.2443, 0.3727], ["Si", 0.2455, 0.9956, 0.3728], ["Si", 0.99, 0.738, 0.3696], ["Si", 0.2518, 0.5002, 0.3732], ["Si", 0.4964, 0.2525, 0.3735], ["Si", 0.7508, 0.9991, 0.3675], ["Si", 0.4919, 0.7471, 0.3697], ["Si", 0.7523, 0.4949, 0.3736], ["Si", 0.125, 0.125, 0.3242], ["Si", 0.375, 0.375, 0.3242], ["Si", 0.125, 0.625, 0.3242], ["Si", 0.375, 0.875, 0.3242], ["Si", 0.625, 0.125, 0.3242], ["Si", 0.875, 0.375, 0.3242], ["Si", 0.625, 0.625, 0.3242], ["Si", 0.875, 0.875, 0.3242], ["Si", 0.0, 0.0, 0.2779], ["Si", 0.25, 0.25, 0.2779], ["Si", 0.0, 0.5, 0.2779], ["Si", 0.25, 0.75, 0.2779], ["Si", 0.5, 0.0, 0.2779], ["Si", 0.75, 0.25, 0.2779], ["Si", 0.5, 0.5, 0.2779], ["Si", 0.75, 0.75, 0.2779], ["Si", 0.125, 0.375, 0.2316], ["Si", 0.375, 0.125, 0.2316], ["Si", 0.125, 0.875, 0.2316], ["Si", 0.375, 0.625, 0.2316], ["Si", 0.625, 0.375, 0.2316], ["Si", 0.875, 0.125, 0.2316], ["Si", 0.625, 0.875, 0.2316], ["Si", 0.875, 0.625, 0.2316], ["Si", 0.0, 0.25, 0.1853], ["Si", 0.25, 0.0, 0.1853], ["Si", 0.0, 0.75, 0.1853], ["Si", 0.25, 0.5, 0.1853], ["Si", 0.5, 0.25, 0.1853], ["Si", 0.75, 0.0, 0.1853], ["Si", 0.5, 0.75, 0.1853], ["Si", 0.75, 0.5, 0.1853], ["Si", 0.125, 0.125, 0.1389], ["Si", 0.375, 0.375, 0.1389], ["Si", 0.125, 0.625, 0.1389], ["Si", 0.375, 0.875, 0.1389], ["Si", 0.625, 0.125, 0.1389], ["Si", 0.875, 0.375, 0.1389], ["Si", 0.625, 0.625, 0.1389], ["Si", 0.875, 0.875, 0.1389], ["Si", 0.9983, 0.9998, 0.0925], ["Si", 0.252, 0.2492, 0.0913], ["Si", 0.997, 0.4952, 0.0898], ["Si", 0.2526, 0.7511, 0.0908], ["Si", 0.4962, 0.0002, 0.0912], ["Si", 0.7547, 0.2501, 0.0916], ["Si", 0.4974, 0.5045, 0.0882], ["Si", 0.749, 0.7496, 0.0913], ["Si", 0.1273, 0.3698, 0.0423], ["Si", 0.3741, 0.1268, 0.0428], ["Si", 0.1217, 0.8727, 0.0458], ["Si", 0.3752, 0.6289, 0.0376], ["Si", 0.6325, 0.3812, 0.0462], ["Si", 0.8784, 0.1243, 0.0423], ["Si", 0.6195, 0.8745, 0.0462], ["Si", 0.8687, 0.6202, 0.043], ["Si", 0.0286, 0.2219, 0.9945], ["Si", 0.2303, 0.0135, 0.0008], ["Si", 0.0135, 0.7273, 0.0017], ["Si", 0.225, 0.5189, 0.9954], ["Si", 0.528, 0.241, 0.0022], ["Si", 0.722, 0.0214, 0.0007], ["Si", 0.5282, 0.7368, 0.991], ["Si", 0.726, 0.518, 0.9928], ["Zr", 0.4709, 0.8443, 0.5644], ["O", 0.0575, 0.3617, 0.7907], ["O", 0.1751, 0.7096, 0.9143], ["O", 0.8715, 0.6424, 0.7698], ["Zr", 0.9632, 0.6339, 0.702], ["O", 0.2897, 0.167, 0.8045], ["O", 0.1377, 0.9194, 0.8831], ["O", 0.5593, 0.4947, 0.7675], ["O", 0.1009, 0.5773, 0.7503], ["O", 0.0415, 0.8023, 0.7197], ["O", 0.4797, 0.2058, 0.8735], ["Hf", 0.1736, 0.2861, 0.5583], ["O", 0.7531, 0.8473, 0.6134], ["O", 0.174, 0.9081, 0.7855], ["Hf", 0.3101, 0.8374, 0.9047], ["O", 0.972, 0.2793, 0.9469], ["Hf", 0.3553, 0.0818, 0.6256], ["O", 0.9995, 0.9571, 0.5167], ["Hf", 0.2193, 0.8031, 0.6367], ["O", 0.8254, 0.9329, 0.7805], ["O", 0.8951, 0.669, 0.8545], ["O", 0.5249, 0.0027, 0.5958], ["O", 0.484, 0.131, 0.6721], ["Hf", 0.5966, 0.3146, 0.8982], ["O", 0.5674, 0.2222, 0.7864], ["Hf", 0.2382, 0.3364, 0.779], ["O", 0.0231, 0.4431, 0.5245], ["O", 0.7435, 0.9492, 0.9526], ["O", 0.8692, 0.395, 0.5972], ["O", 0.6331, 0.6316, 0.9777], ["Hf", 0.4692, 0.5515, 0.5923], ["O", 0.2832, 0.1287, 0.5635], ["Hf", 0.7781, 0.3792, 0.6596], ["O", 0.3162, 0.9174, 0.5902], ["O", 0.8373, 0.8933, 0.8667], ["Hf", 0.8974, 0.9304, 0.7132], ["O", 0.8264, 0.5707, 0.6533], ["O", 0.2183, 0.0002, 0.6606], ["O", 0.6288, 0.3231, 0.708], ["Hf", 0.9929, 0.5363, 0.5964], ["O", 0.5776, 0.6997, 0.5894], ["O", 0.4985, 0.9205, 0.5056], ["O", 0.2614, 0.8379, 0.5052], ["Hf", 0.9568, 0.266, 0.7412], ["O", 0.8341, 0.4282, 0.8305], ["O", 0.0292, 0.1807, 0.5846], ["Hf", 0.9884, 0.5423, 0.8117], ["O", 0.8067, 0.2014, 0.7796], ["O", 0.2623, 0.4807, 0.9431], ["O", 0.1323, 0.1173, 0.981], ["Hf", 0.4709, 0.0898, 0.8228], ["O", 0.5744, 0.8667, 0.6728], ["Hf", 0.2082, 0.3971, 0.6674], ["O", 0.6289, 0.1339, 0.9865], ["O", 0.7899, 0.2647, 0.5096], ["Zr", 0.6589, 0.8754, 0.8998], ["O", 0.541, 0.6485, 0.6941], ["Zr", 0.6925, 0.373, 0.7865], ["O", 0.3577, 0.9611, 0.8547], ["Hf", 0.5091, 0.6198, 0.8225], ["O", 0.2928, 0.9392, 0.959], ["O", 0.2823, 0.3261, 0.5059], ["O", 0.6433, 0.7202, 0.8597], ["O", 0.5042, 0.8061, 0.9392], ["Zr", 0.9175, 0.8735, 0.5782], ["O", 0.5021, 0.9962, 0.7593], ["Hf", 0.184, 0.9811, 0.536], ["O", 0.9228, 0.2498, 0.6719], ["O", 0.0805, 0.6857, 0.6406], ["O", 0.1428, 0.2653, 0.7142], ["O", 0.3764, 0.7004, 0.7795], ["Hf", 0.0136, 0.7781, 0.8884], ["O", 0.165, 0.4403, 0.5966], ["Hf", 0.6819, 0.7058, 0.6513], ["O", 0.6197, 0.1175, 0.4769], ["O", 0.0022, 0.0851, 0.7261], ["O", 0.9997, 0.0963, 0.8347], ["O", 0.3427, 0.6924, 0.5991], ["O", 0.5851, 0.4493, 0.8524], ["O", 0.6122, 0.7408, 0.777], ["O", 0.1048, 0.61, 0.9922], ["Hf", 0.5013, 0.4672, 0.699], ["O", 0.8352, 0.8422, 0.4805], ["Hf", 0.5929, 0.1324, 0.7239], ["O", 0.949, 0.9779, 0.647], ["Hf", 0.0665, 0.1239, 0.6595], ["O", 0.6469, 0.656, 0.4821], ["O", 0.3306, 0.417, 0.7261], ["Hf", 0.8906, 0.3775, 0.899], ["O", 0.1447, 0.1386, 0.4937], ["O", 0.5067, 0.3196, 0.9559], ["O", 0.1363, 0.6255, 0.482], ["O", 0.0424, 0.4755, 0.8788], ["Hf", 0.8223, 0.0728, 0.8322], ["Hf", 0.1969, 0.7382, 0.7627], ["O", 0.6296, 0.0038, 0.8504], ["O", 0.8349, 0.4084, 0.7315], ["Hf", 0.2275, 0.5484, 0.882], ["Zr", 0.4843, 0.8087, 0.7286], ["O", 0.8122, 0.773, 0.6971], ["O", 0.1269, 0.672, 0.8305], ["O", 0.3786, 0.4599, 0.6439], ["O", 0.7171, 0.2172, 0.6209], ["O", 0.9271, 0.6916, 0.5682], ["O", 0.7373, 0.0448, 0.6961], ["O", 0.766, 0.4498, 0.943], ["O", 0.4914, 0.5147, 0.5259], ["O", 0.9573, 0.7735, 0.9526], ["O", 0.3051, 0.7842, 0.7005], ["O", 0.2314, 0.2331, 0.6337], ["Hf", 0.6869, 0.0202, 0.6281], ["Hf", 0.1711, 0.0291, 0.8303], ["O", 0.2872, 0.4508, 0.8272], ["O", 0.6105, 0.4845, 0.6365], ["O", 0.0418, 0.4756, 0.6685], ["O", 0.3808, 0.6641, 0.8718], ["Zr", 0.8457, 0.2197, 0.5703], ["Hf", 0.7788, 0.7667, 0.8091], ["O", 0.7653, 0.2338, 0.8793], ["O", 0.8004, 0.0383, 0.5709], ["O", 0.0999, 0.8909, 0.5876]]}, "structure_after_r2scan": {"lattice_angstrom": [[10.88, 0.0, 0.0], [0.0, 10.88, 0.0], [0.0, 0.0, 29.362]], "sites_fractional": [["Si", 0.9502, 0.9453, 0.4647], ["Si", 0.2461, 0.2366, 0.4638], ["Si", 0.0478, 0.4986, 0.4722], ["Si", 0.2178, 0.7381, 0.465], ["Si", 0.5374, 0.0034, 0.4688], ["Si", 0.723, 0.227, 0.4616], ["Si", 0.5354, 0.5495, 0.475], ["Si", 0.7507, 0.7403, 0.4545], ["Si", 0.1332, 0.3676, 0.4163], ["Si", 0.3837, 0.113, 0.423], ["Si", 0.1068, 0.8642, 0.4159], ["Si", 0.3784, 0.6331, 0.4248], ["Si", 0.6163, 0.3827, 0.4232], ["Si", 0.871, 0.1162, 0.4204], ["Si", 0.6268, 0.8727, 0.4134], ["Si", 0.8876, 0.6027, 0.4221], ["Si", 0.9974, 0.2464, 0.3723], ["Si", 0.2469, 0.9971, 0.3739], ["Si", 0.9914, 0.7374, 0.3698], ["Si", 0.2568, 0.5028, 0.3731], ["Si", 0.4975, 0.2501, 0.3737], ["Si", 0.751, 0.0004, 0.3693], ["Si", 0.4948, 0.7489, 0.371], ["Si", 0.7495, 0.4947, 0.3733], ["Si", 0.125, 0.125, 0.3242], ["Si", 0.375, 0.375, 0.3242], ["Si", 0.125, 0.625, 0.3242], ["Si", 0.375, 0.875, 0.3242], ["Si", 0.625, 0.125, 0.3242], ["Si", 0.875, 0.375, 0.3242], ["Si", 0.625, 0.625, 0.3242], ["Si", 0.875, 0.875, 0.3242], ["Si", 0.0, 0.0, 0.2779], ["Si", 0.25, 0.25, 0.2779], ["Si", 0.0, 0.5, 0.2779], ["Si", 0.25, 0.75, 0.2779], ["Si", 0.5, 0.0, 0.2779], ["Si", 0.75, 0.25, 0.2779], ["Si", 0.5, 0.5, 0.2779], ["Si", 0.75, 0.75, 0.2779], ["Si", 0.125, 0.375, 0.2316], ["Si", 0.375, 0.125, 0.2316], ["Si", 0.125, 0.875, 0.2316], ["Si", 0.375, 0.625, 0.2316], ["Si", 0.625, 0.375, 0.2316], ["Si", 0.875, 0.125, 0.2316], ["Si", 0.625, 0.875, 0.2316], ["Si", 0.875, 0.625, 0.2316], ["Si", 0.0, 0.25, 0.1853], ["Si", 0.25, 0.0, 0.1853], ["Si", 0.0, 0.75, 0.1853], ["Si", 0.25, 0.5, 0.1853], ["Si", 0.5, 0.25, 0.1853], ["Si", 0.75, 0.0, 0.1853], ["Si", 0.5, 0.75, 0.1853], ["Si", 0.75, 0.5, 0.1853], ["Si", 0.125, 0.125, 0.1389], ["Si", 0.375, 0.375, 0.1389], ["Si", 0.125, 0.625, 0.1389], ["Si", 0.375, 0.875, 0.1389], ["Si", 0.625, 0.125, 0.1389], ["Si", 0.875, 0.375, 0.1389], ["Si", 0.625, 0.625, 0.1389], ["Si", 0.875, 0.875, 0.1389], ["Si", 0.9965, 0.0016, 0.0916], ["Si", 0.2503, 0.253, 0.0918], ["Si", 0.9986, 0.4973, 0.0901], ["Si", 0.253, 0.7518, 0.0902], ["Si", 0.4948, 0.0026, 0.0918], ["Si", 0.7552, 0.2526, 0.0916], ["Si", 0.4971, 0.5064, 0.0901], ["Si", 0.7488, 0.7506, 0.0916], ["Si", 0.1296, 0.3747, 0.0423], ["Si", 0.376, 0.1342, 0.0438], ["Si", 0.1228, 0.8783, 0.0457], ["Si", 0.3787, 0.6343, 0.0378], ["Si", 0.6334, 0.3854, 0.0469], ["Si", 0.8797, 0.1302, 0.0419], ["Si", 0.6228, 0.8788, 0.0462], ["Si", 0.87, 0.624, 0.0434], ["Si", 0.0294, 0.2304, 0.994], ["Si", 0.2306, 0.0226, 0.0013], ["Si", 0.0157, 0.7312, 0.0012], ["Si", 0.2281, 0.5238, 0.9952], ["Si", 0.5295, 0.2465, 0.0021], ["Si", 0.7225, 0.0272, 0.002], ["Si", 0.5322, 0.7453, 0.9916], ["Si", 0.7276, 0.5237, 0.993], ["Zr", 0.5154, 0.878, 0.5835], ["O", 0.0673, 0.3819, 0.7914], ["O", 0.1861, 0.7258, 0.9158], ["O", 0.8727, 0.6643, 0.7693], ["Zr", 0.9675, 0.6666, 0.7052], ["O", 0.2968, 0.1869, 0.8059], ["O", 0.1418, 0.9352, 0.8841], ["O", 0.5712, 0.5118, 0.7684], ["O", 0.1024, 0.6068, 0.7512], ["O", 0.0381, 0.834, 0.7253], ["O", 0.4926, 0.2197, 0.873], ["Hf", 0.1761, 0.3167, 0.5585], ["O", 0.7369, 0.8831, 0.607], ["O", 0.1809, 0.9313, 0.7877], ["Hf", 0.32, 0.8505, 0.9054], ["O", 0.9796, 0.2907, 0.9459], ["Hf", 0.3593, 0.1151, 0.6259], ["O", 0.011, 0.9632, 0.5163], ["Hf", 0.2334, 0.8328, 0.6383], ["O", 0.8267, 0.956, 0.7807], ["O", 0.9026, 0.6906, 0.8528], ["O", 0.544, 0.0615, 0.6044], ["O", 0.4513, 0.1849, 0.6803], ["Hf", 0.6023, 0.3368, 0.8984], ["O", 0.5745, 0.2359, 0.7854], ["Hf", 0.2486, 0.3542, 0.7794], ["O", 0.0326, 0.4165, 0.5203], ["O", 0.7528, 0.957, 0.954], ["O", 0.8861, 0.4327, 0.5983], ["O", 0.6312, 0.6345, 0.9777], ["Hf", 0.4743, 0.5733, 0.5929], ["O", 0.2844, 0.1516, 0.5641], ["Hf", 0.7912, 0.4065, 0.6599], ["O", 0.3412, 0.9437, 0.593], ["O", 0.8462, 0.9121, 0.8675], ["Hf", 0.8982, 0.9587, 0.715], ["O", 0.8418, 0.5986, 0.6554], ["O", 0.2191, 0.0293, 0.6595], ["O", 0.6413, 0.3419, 0.7077], ["Hf", 0.008, 0.574, 0.6047], ["O", 0.5996, 0.7061, 0.5889], ["O", 0.5153, 0.9304, 0.5176], ["O", 0.2536, 0.8392, 0.5049], ["Hf", 0.9663, 0.2874, 0.7421], ["O", 0.8433, 0.448, 0.8305], ["O", 0.0365, 0.2082, 0.5852], ["Hf", 0.9939, 0.5619, 0.811], ["O", 0.8196, 0.2189, 0.7808], ["O", 0.2672, 0.49, 0.9427], ["O", 0.1302, 0.1227, 0.9803], ["Hf", 0.4781, 0.102, 0.8239], ["O", 0.5472, 0.8674, 0.6635], ["Hf", 0.2178, 0.4236, 0.6686], ["O", 0.6245, 0.1355, 0.9855], ["O", 0.7868, 0.2932, 0.5053], ["Zr", 0.6667, 0.8921, 0.9007], ["O", 0.5576, 0.6614, 0.6976], ["Zr", 0.7047, 0.3886, 0.786], ["O", 0.3643, 0.9801, 0.8568], ["Hf", 0.5176, 0.6384, 0.8226], ["O", 0.2987, 0.9493, 0.9602], ["O", 0.2831, 0.3364, 0.5039], ["O", 0.6519, 0.7396, 0.8605], ["O", 0.5101, 0.8209, 0.9411], ["Zr", 0.9253, 0.9021, 0.5774], ["O", 0.5052, 0.0083, 0.7573], ["Hf", 0.1994, 0.9939, 0.5357], ["O", 0.9322, 0.2795, 0.6726], ["O", 0.0903, 0.7183, 0.6456], ["O", 0.1508, 0.2961, 0.716], ["O", 0.3832, 0.7189, 0.7785], ["Hf", 0.0212, 0.7939, 0.8894], ["O", 0.1708, 0.4759, 0.5958], ["Hf", 0.6885, 0.7218, 0.6509], ["O", 0.6281, 0.1203, 0.4806], ["O", 0.009, 0.1066, 0.7238], ["O", 0.007, 0.12, 0.8366], ["O", 0.3654, 0.7202, 0.6047], ["O", 0.5895, 0.4699, 0.8528], ["O", 0.6158, 0.7647, 0.7786], ["O", 0.1103, 0.6173, 0.9913], ["Hf", 0.5135, 0.4821, 0.7006], ["O", 0.8385, 0.8465, 0.4818], ["Hf", 0.5834, 0.1544, 0.7224], ["O", 0.9357, 0.011, 0.6453], ["Hf", 0.0686, 0.1491, 0.657], ["O", 0.6487, 0.6522, 0.482], ["O", 0.3395, 0.4383, 0.7271], ["Hf", 0.8983, 0.3916, 0.8988], ["O", 0.1587, 0.1347, 0.4905], ["O", 0.511, 0.3314, 0.9565], ["O", 0.1341, 0.6209, 0.4854], ["O", 0.0482, 0.4948, 0.8788], ["Hf", 0.8297, 0.0937, 0.8336], ["Hf", 0.202, 0.7627, 0.7649], ["O", 0.6373, 0.0207, 0.8521], ["O", 0.8443, 0.4311, 0.7337], ["Hf", 0.2337, 0.5652, 0.8821], ["Zr", 0.4877, 0.8248, 0.7284], ["O", 0.8136, 0.8032, 0.6933], ["O", 0.1327, 0.692, 0.8314], ["O", 0.3887, 0.4802, 0.6449], ["O", 0.7374, 0.2575, 0.6175], ["O", 0.9349, 0.7208, 0.5734], ["O", 0.7291, 0.0691, 0.6944], ["O", 0.769, 0.4586, 0.9421], ["O", 0.487, 0.5237, 0.5277], ["O", 0.9618, 0.7781, 0.9519], ["O", 0.3018, 0.8085, 0.7038], ["O", 0.2266, 0.2652, 0.633], ["Hf", 0.7204, 0.0683, 0.6239], ["Hf", 0.1789, 0.0511, 0.8333], ["O", 0.297, 0.4677, 0.8281], ["O", 0.624, 0.5073, 0.6392], ["O", 0.0513, 0.5059, 0.6714], ["O", 0.389, 0.6832, 0.8717], ["Zr", 0.8651, 0.2669, 0.5641], ["Hf", 0.784, 0.7871, 0.8096], ["O", 0.7706, 0.2513, 0.8784], ["O", 0.8259, 0.0787, 0.5673], ["O", 0.1105, 0.9179, 0.5901]]}, "definitions": "The barrier for holes is the channel's valence edge less the insulator's, and that for electrons is the insulator's conduction edge less the channel's. By our own rule, the glass's valence edge passes over one filled level for every 20 anions, which in oxides usually puts it 0.2 to 0.7 eV under the highest, and with nitrogen can put it further. Its conduction edge passes over up to as many empty levels that are spread over fewer than ten atoms.", "run_times": ["r²SCAN and HSE06 on the channel's crystal in our DFT code (8 atoms): 26 s on 16 vCPUs (Intel Xeon).", "melt, quench and vibrations of the glass with PET-MAD, 6 runs (105 atoms): 1,433 to 2,146 s each on 4 vCPUs (AMD EPYC).", "r²SCAN relaxation of the glass in our DFT code, 6 runs (105 atoms): 159 to 619 s each on 16 vCPUs (AMD EPYC, Intel Xeon).", "levels of the glass in our DFT code, once with HSE06 and twice with dielectric-dependent PBE0, 6 runs (105 atoms): 418 to 557 s each on 16 vCPUs (AMD EPYC).", "melt and quench of the insulator on the channel with PET-MAD, 4 runs (209 atoms): 615 to 1,615 s each on 16 vCPUs (AMD EPYC, Intel Xeon).", "r²SCAN dynamics of the stack in our DFT code, 156 runs (209 atoms): 478 to 2,269 s each on 16 vCPUs (AMD EPYC, Intel Xeon).", "r²SCAN relaxation of the stack in our DFT code, 8 runs (209 atoms): 127 to 247 s each on 16 vCPUs (AMD EPYC, Intel Xeon)."]}